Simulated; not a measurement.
{"formula": "Sc6Ir5Sn", "space_group": "Immm", "property": "Mössbauer parameters", "of": {"nucleus": "119Sn"}, "method": {"name": "r²SCAN", "program": "dft", "known_error": "In our tests its isomer shifts missed 27 measured ones by 0.12 mm/s on average, and its splittings were typically a quarter off, and too large for tin(II)."}, "notes": ["The parameters are for atoms at rest. Velocities are for the γ ray of 23.87 keV. The splitting has the sign of eQVzz, for the excited level's tabulated quadrupole moment Q of −132 mb (Stone, IAEA, INDC(NDS)-0833, 2021).", "The isomer shift is against CaSnO₃ or SnO₂, from the density at the nucleus by a straight line that is fitted to the measured shifts of 27 sites. How well it ranks similar crystals hasn't been tested.", "Spin–orbit coupling is left out, which can move the gradients at and beside Ir and Sn. In our tests it moved some heavy elements' by next to nothing, and Bi's in Bi₂Se₃ by over half."], "structure": {"cell": {"a": 4.613, "b": 6.55, "c": 13.862}, "sites": [["Sc", "4g", 0, 0.2343, 0], ["Sc", "8l", 0, 0.2572, 0.3277], ["Ir", "2b", 0, 0.5, 0.5], ["Ir", "4i", 0, 0, 0.1673], ["Ir", "4j", 0.5, 0, 0.3355], ["Sn", "2c", 0.5, 0.5, 0]], "relaxed_in": "r²SCAN", "starting_structure": "a calculated one from the Alexandria database"}, "values": {"sites": {"Sn": {"isomer_shift_mm_per_s": 1.96, "quadrupole_splitting_mm_per_s": 0.09, "Vzz_1e21_V_per_m2": -0.99, "asymmetry": 0.45, "Vzz_axis": "along b"}}}, "ground_state": {"method": "r²SCAN", "program": "dft", "energy_above_hull_meV_per_atom": 76, "magnetic_order": "none"}, "notes_on_the_results": {"notes": ["At Sn, a coarser mesh of k-points changes the quadrupole splitting by 0.02 mm/s.", "By Löwdin's projections, Sn's valence shell holds 1.41 s and 3.27 p electrons, of which the p orbital along the axis of Vzz holds 1.09 electrons, and the two across it 1.09 each on average. These counts move charge from anions to cations, so they compare only between sites with like neighbours, and to about 0.03 electron. In our tests an imbalance of under 0.2 electron followed the gradient poorly. In a few test crystals an s electron was worth about +3.6 mm/s of shift, and a p electron −0.4."]}, "run_times": {"this_property": ["r²SCAN single point with electric field gradients, 2 runs (12 atoms): 12 s (432 k-points) and 21 s (960 k-points) on 16 vCPUs (Intel Xeon).", "r²SCAN single point (12 atoms, 432 k-points): 15 s on 16 vCPUs (AMD EPYC).", "Together these used 13 vCPU-minutes."]}}